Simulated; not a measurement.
{"formula": "La6Pd5Pt", "space_group": "Immm", "property": "relaxed structure and formation energy", "method": {"name": "r²SCAN", "program": "dft", "known_error": "On alloys and other crystals with few anions or none in our tests, it missed measured formation enthalpies by 0.05 eV per atom and volumes by 1.5% on average. Its competing phases and elements may have used any of our builds. Put on one zero, their energies agreed within 0.13 meV per atom in nine of ten, but about one magnetic run in fifty ended in another state."}, "notes": ["A learned potential took the relaxation's first steps, and DFT finished it. No distortion of lower symmetry was looked for, except any that an order of spins or orbitals brings, so the crystal may be unstable against one.", "The values with spin–orbit coupling rest on a further run, with no atom moved. All the others leave it out.", "The hull is built from a list of measured and predicted phases of these elements, in the same method. Most of those were relaxed by a learned potential and then loosely by DFT, which in a few left the potential's cell as it was.", "In our tests the cohesive energies of 22 transition metals missed by 0.4 eV per atom on average, and a compound carries its elements' errors in proportion.", "The states at the Fermi level are averaged over about 0.1 eV.", "A label such as La1 counts that element's sites, in the structure's order.", "The formation energy is relative to double hcp La, fcc Pd (ferromagnetic in r²SCAN, unlike the real metal; the moments lower that metal by about 10 meV per Pd atom) and fcc Pt.", "Our list of phases has no other structure of this formula, so none was compared."], "values": {"formation_energy_eV_per_atom": -0.836, "energy_above_hull_meV_per_atom": 83, "cohesive_energy_eV_per_atom": 4.98, "band_gap_eV": 0.0, "states_at_fermi_level_per_eV_per_atom": 0.78, "unenhanced_sommerfeld_coefficient_mJ_per_K2_per_mol_of_atoms": 1.83, "density_g_per_cm3": 8.76, "volume_Å3_per_atom": 24.66, "magnetic_order": "none", "formation_energy_with_spin_orbit_eV_per_atom": -0.83, "band_gap_with_spin_orbit_eV": 0.0, "states_at_fermi_level_with_spin_orbit_per_eV_per_atom": 0.77, "dimensions_of_bonding": 3, "is_polar": false, "nearest_neighbours_Å": {"La–Pd": 3.12, "La–Pt": 3.14}, "neighbours": {"La1": "2 Pt at 3.15 Å, 6 Pd (2 at 3.18, 2 at 3.19 and 2 at 3.26 Å) and 6 La (1 at 3.60, 4 at 3.65 and 1 at 3.74 Å)", "La2": "7 Pd at 3.12 to 3.21 Å, 1 Pt at 3.14 Å and 6 La at 3.63 to 3.71 Å", "Pd1": "8 La (4 at 3.17 and 4 at 3.19 Å), 4 Pd at 3.65 Å and 2 Pt at 3.67 Å", "Pd2": "8 La (6 at 3.18 and 2 at 3.21 Å) and 6 Pd (2 at 3.60, 2 at 3.65 and 2 at 3.67 Å)", "Pd3": "8 La (2 at 3.12, 4 at 3.17 and 2 at 3.26 Å) and 4 Pd (2 at 3.60 and 2 at 3.67 Å)", "Pt": "8 La (4 at 3.14 and 4 at 3.15 Å) [cube]"}, "lowest_mixture_of_other_formulas": [{"formula": "LaPd", "space_group": "Cmcm", "share_of_atoms": 0.667, "formation_energy_eV_per_atom": -0.844, "structure_is_from": "the Materials Project"}, {"formula": "La2PdPt", "space_group": "P2_1/m", "share_of_atoms": 0.333, "formation_energy_eV_per_atom": -1.068, "structure_is_from": "Alexandria"}], "energy_above_that_mixture_meV_per_atom": 83}, "structure": {"cell": {"a": 5.177, "b": 7.334, "c": 15.588}, "sites": [["La", "4g", 0, 0.2546, 0], ["La", "8l", 0, 0.2476, 0.3353], ["Pd", "2b", 0, 0.5, 0.5], ["Pd", "4i", 0, 0, 0.1651], ["Pd", "4j", 0.5, 0, 0.3259], ["Pt", "2c", 0.5, 0.5, 0]], "relaxed_in": "r²SCAN", "before_relaxation": {"source": "a calculated one from the Alexandria database", "space_group": "Immm", "cell": {"a": 5.19, "b": 7.317, "c": 15.681}, "sites": [["La", "4g", 0, 0.2549, 0], ["La", "8l", 0, 0.2477, 0.3356], ["Pd", "2b", 0, 0.5, 0.5], ["Pd", "4i", 0, 0, 0.167], ["Pd", "4j", 0.5, 0, 0.3258], ["Pt", "2c", 0.5, 0.5, 0]]}}, "notes_on_the_results": {"notes": ["No lower state came from starting with parallel or opposed spins."]}, "run_times": {"relaxation_and_ground_state": ["The learned potential PET-MAD, first guess at the structure, which DFT may not use (12 atoms): 13 s on 4 vCPUs (AMD EPYC).", "r²SCAN single point, 17 runs (12 atoms): from 22 s (128 k-points, light settings) to 99 s (135 k-points, spin-polarised, light settings) on 4 vCPUs (Intel Xeon), summing to 14 min.", "r²SCAN single point, 4 runs: from 17 s (12 atoms, 320 k-points) to 39 s (24 atoms, 64 k-points, spin-polarised, light settings) on 16 vCPUs (Intel Xeon), summing to 1.9 min.", "r²SCAN relaxation (12 atoms, 135 k-points, 5 steps): 21 s on 16 vCPUs (Intel Xeon).", "r²SCAN single point with band energies (12 atoms, 144 k-points, bands at 136 k-points): 27 s on 16 vCPUs (Intel Xeon).", "r²SCAN single point with density of states (12 atoms, 72 k-points, 576-point k-mesh for the density of states): 16 s on 16 vCPUs (Intel Xeon).", "r²SCAN+SOC single point with density of states (12 atoms, 72 k-points, 576-point k-mesh for the density of states): 60 s on 16 vCPUs (Intel Xeon).", "Together these used 2.0 vCPU-hours."]}}